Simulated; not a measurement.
{"formula": "Ru2MnGe", "space_group": "Fm-3m", "property": "a structure, formation energy and energy above competing phases from up to four learned potentials", "method": {"name": "a look by learned potentials, starting from the crystal as relaxed in r²SCAN", "program": "UPET 0.3.1; MACE 0.3.16; ASE 3.30", "run_in": "the learned potential PET-OMATPES", "as_run": ["Learned potentials relaxed the crystal again, with its symmetry kept, so the structure and all values here come from their relaxations and not from DFT's. They give no moments and no gap. This is PET-OMATPES's structure."], "in_general": "Up to four learned potentials, and not DFT, relax the crystal, its elements and its likeliest competing phases: PET-MAD 1.6 and PET-OMATPES, which learned r²SCAN, and PET-OMat and MACE-MPA-0, which learned PBE. The first that suits it gives the values. None has dispersion or tells magnetic orders apart. For nine in ten dense, nonmagnetic crystals, volume was within 1% of r²SCAN's, and energy above competing phases within 25 meV per atom. ASE relaxes each structure, and our own scripts compare their energies. A gas is taken as a solid, with a fixed correction to r²SCAN's gas in the potentials that learned that functional.", "caveats": ["In our tests against r²SCAN, PET-OMATPES's formation energies were typically 0.05 eV too low for each Mn (with a scatter of 0.07)."]}, "notes": ["potential | learned from | space group | volume (Å³ per atom) | formation energy (eV per atom) | height above the lowest mixture (meV per atom)", "In our tests against r²SCAN, PET-OMATPES's formation energies were typically 0.05 eV too low for each Mn (with a scatter of 0.07).", "Fixed settings of the potentials' relaxations of a crystal and its competing phases, unless a run says otherwise: BFGS moves the atoms and the cell together, in steps of up to 0.15 Å, until the forces are under 0.003 eV/Å or ten energies in a row lie within 0.04 meV per atom. It stops after 300 steps, or fewer in a cell of over 20 atoms, and has then settled only if its energy moved by under 2 meV per atom in the last fifth of those steps."], "caution": "Some of these results are doubtful; see the notes after them.", "structure": {"cell": {"a": 5.971}, "sites": [["Ru", "8c", 0.25, 0.25, 0.25], ["Mn", "4a", 0, 0, 0], ["Ge", "4b", 0.5, 0.5, 0.5]], "relaxed_in": "r²SCAN", "starting_structure": "a calculated one from the Materials Cloud three-dimensional crystals database, as copied in the data set Massive Atomic Diversity"}, "values": {"volume_in_a_learned_potential_at_its_own_relaxed_structure_in_Å³_per_atom": 13.3, "formation_energy_in_a_learned_potential_at_its_own_relaxed_structures_in_eV_per_atom": -0.385, "energy_above_competing_phases_in_a_learned_potential_at_its_own_relaxed_structures_in_meV_per_atom": -149}, "notes_on_the_results": {"notes": ["Learned potentials relaxed the crystal again, with its symmetry kept, so the structure and all values here come from their relaxations and not from DFT's. They give no moments and no gap. This is PET-OMATPES's structure.", "Relaxed Ru₂MnGe: space group Fm-3m, 4 atoms in the primitive cell, 13.30 Å³ per atom, 10.29 g/cm³", "{\"group\": \"Fm-3m\", \"cell\": {\"a\": 5.971}, \"sites\": [[\"Ru\", \"8c\", 0.25, 0.25, 0.25], [\"Mn\", \"4a\", 0, 0, 0], [\"Ge\", \"4b\", 0.5, 0.5, 0.5]]}", "Neighbours: Ru has 4 Ge at 2.59 Å, 4 Mn at 2.59 Å and 6 Ru at 2.99 Å. Mn has 8 Ru at 2.59 Å and 6 Ge at 2.99 Å. Ge has 8 Ru at 2.59 Å and 6 Mn at 2.99 Å.", "PET-OMATPES | r²SCAN | Fm-3m | 13.30 | −0.385 | −149", "PET-OMat | PBE | Fm-3m | 13.51 | −0.244 | −110", "MACE-MPA-0 | PBE | Fm-3m | 13.71 | −0.273 | −128", "Each potential's energies are on its own scale. It relaxed the elements too, and the listed phases that were likeliest to compete: 8 compounds of other formulas. In PET-OMATPES the energy above these competing phases is −149 meV per atom, which is the height above the mixture.", "PET-MAD is left out, since it learned from calculations without spin. Given the above, the following numbers count as no result, and can be far off. PET-MAD gave a volume of 12.87 Å³ per atom, a formation energy of 0.013 eV per atom and a height of 147 meV per atom above the lowest mixture.", "In PET-OMATPES, the lowest mixture is 50% MnRu (structure by analogy, space group Pm-3m) and 50% RuGe (from the Materials Project, space group P2_13), by atoms. In PET-OMat, it is 50% Mn₂RuGe (from the Materials Project, space group F-43m), 29% elemental Ru (space group P6_3/mmc) and 21% Ru₂Ge₃ (from the Materials Project, space group Pcca, relaxed from Pbcn), by atoms. In MACE-MPA-0, it is 50% RuGe (from the Materials Project, space group P2_13), 25% elemental Mn (space group I-43m) and 25% elemental Ru (space group P6_3/mmc), by atoms. In PET-MAD, it is 42% Ru₂Ge₃ (from the Materials Project, space group Pbcn), 33% elemental Ru (space group P6_3/mmc) and 25% elemental Mn (space group I-43m), by atoms.", "Relaxing the crystal took 3 steps in PET-OMATPES (from PET-OMat's result), 2 steps in PET-OMat and 3 steps in MACE-MPA-0."]}, "run_times": {"this_calculation": ["The learned potentials MACE-MPA-0, PET-MAD, PET-OMat and PET-OMATPES, relaxation in each, 14 runs: from 19 s (4 atoms) to 77 s (40 atoms) on 4 vCPUs, summing to 6.8 min."]}}